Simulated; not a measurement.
{"formula": "Ca2AgIn3", "space_group": "Pmm2", "property": "relaxed structure and formation energy", "method": {"name": "r²SCAN", "program": "dft", "known_error": "On alloys and other crystals with few anions or none in our tests, it missed measured formation enthalpies by 0.05 eV per atom and volumes by 1.5% on average. Its competing phases and elements may have used one too. Put on one zero, their energies agreed within 0.13 meV per atom in nine of ten, but about one magnetic run in fifty ended in another state."}, "notes": ["A learned potential took the relaxation's first steps, and DFT finished it. No distortion of lower symmetry was looked for, except any that an order of spins or orbitals brings, so the crystal may be unstable against one.", "The hull is built from a list of measured and predicted phases of these elements, in the same method. Most of those were relaxed by a learned potential and then loosely by DFT, which in a few left the potential's cell as it was.", "In our tests the cohesive energies of 22 transition metals missed by 0.4 eV per atom on average, and a compound carries its elements' errors in proportion.", "The states at the Fermi level are averaged over about 0.1 eV.", "A label such as Ca1 counts that element's sites, in the structure's order.", "The formation energy is relative to fcc Ca, fcc Ag and tetragonal In.", "Our list of phases has no other structure of this formula, so none was compared."], "values": {"formation_energy_eV_per_atom": -0.502, "energy_above_hull_meV_per_atom": 23, "cohesive_energy_eV_per_atom": 2.87, "band_gap_eV": 0.0, "states_at_fermi_level_per_eV_per_atom": 0.36, "unenhanced_sommerfeld_coefficient_mJ_per_K2_per_mol_of_atoms": 0.84, "density_g_per_cm3": 5.71, "volume_Å3_per_atom": 25.82, "magnetic_order": "none", "dimensions_of_bonding": 3, "is_polar": true, "nearest_neighbours_Å": {"Ag–In": 2.78, "In–In": 2.89, "Ca–In": 3.28, "Ca–Ag": 3.29}, "neighbours": {"Ca1": "2 Ag at 3.29 Å, 10 In (4 at 3.37, 4 at 3.41 and 2 at 3.56 Å) and 2 Ca at 3.71 Å", "Ca2": "8 In (2 at 3.28, 4 at 3.38 and 2 at 3.48 Å), 4 Ag at 3.36 Å and 2 Ca at 3.71 Å", "Ag": "3 In at 2.78 Å and 6 Ca (2 at 3.29 and 4 at 3.36 Å)", "In1": "1 Ag at 2.78 Å, 2 In at 2.89 Å and 6 Ca (4 at 3.38 and 2 at 3.56 Å)", "In2": "2 Ag at 2.78 Å, 1 In at 2.89 Å and 6 Ca (2 at 3.28 and 4 at 3.37 Å)", "In3": "5 In (3 at 2.89 and 2 at 3.71 Å) and 6 Ca (4 at 3.41 and 2 at 3.48 Å)"}, "shortest_distances_of_other_pairs_Å": {"Ag–Ag": 3.71}, "lowest_mixture_of_other_formulas": [{"formula": "CaIn2", "space_group": "P6_3/mmc", "share_of_atoms": 0.5, "formation_energy_eV_per_atom": -0.594, "structure_is_from": "the Materials Project"}, {"formula": "CaAgIn", "space_group": "Pnma", "share_of_atoms": 0.5, "formation_energy_eV_per_atom": -0.455, "structure_is_by_analogy": true}], "energy_above_that_mixture_meV_per_atom": 23}, "structure": {"cell": {"a": 3.71, "b": 4.892, "c": 8.536}, "sites": [["Ca", "1a", 0, 0, 0], ["Ca", "1b", 0, 0.5, 0.4796], ["Ag", "1c", 0.5, 0, 0.3185], ["In", "1c", 0.5, 0, 0.6445], ["In", "1d", 0.5, 0.5, 0.1631], ["In", "1d", 0.5, 0.5, 0.8252]], "relaxed_in": "r²SCAN", "before_relaxation": {"source": "a calculated one from the Alexandria database", "space_group": "Pmm2", "cell": {"a": 3.664, "b": 4.982, "c": 8.599}, "sites": [["Ca", "1a", 0, 0, 0], ["Ca", "1b", 0, 0.5, 0.4842], ["Ag", "1c", 0.5, 0, 0.3203], ["In", "1c", 0.5, 0, 0.6489], ["In", "1d", 0.5, 0.5, 0.1659], ["In", "1d", 0.5, 0.5, 0.8258]]}}, "notes_on_the_results": {"notes": ["The relaxed crystal is itself among the listed phases, one from Alexandria.", "No moments survive from a start with parallel spins."]}, "run_times": {"relaxation_and_ground_state": ["The learned potential PET-MAD, first guess at the structure, which DFT may not use (6 atoms): 14 s on 4 vCPUs (AMD EPYC).", "r²SCAN single point, 4 runs (6 atoms): from 12 s (210 k-points, light settings) to 26 s (560 k-points) on 4 vCPUs (AMD EPYC), summing to 70 s.", "r²SCAN relaxation (6 atoms, 252 k-points, 5 steps): 20 s on 4 vCPUs (AMD EPYC).", "r²SCAN single point with band energies (6 atoms, 288 k-points, bands at 261 k-points): 14 s on 16 vCPUs (AMD EPYC).", "Together these used 11 vCPU-minutes."]}}